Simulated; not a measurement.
{"formula": "Ca2AgScSe4", "space_group": "P2/m", "property": "band gap", "method": {"name": "HSE06, without phonons or spin–orbit coupling, but for the values that name the coupling", "program": "dft", "known_error": "In our tests on 80 compounds of Cu or Ag, HSE06 missed the measured gap by 0.35 eV on average, and was usually too narrow."}, "notes": ["HSE06's band edges were sought on its k-mesh, at points where the ground state's bands lie at or near their edges, and where its own levels pointed to a narrower gap. So a place that symmetry doesn't fix is usually taken from those bands, and is only rough.", "Coordinates of k are in the reciprocal axes of the conventional cell."], "structure": {"cell": {"a": 6.965, "b": 4.08, "c": 7.133, "beta": 109.6}, "sites": [["Ag", "1a", 0, 0, 0], ["Ca", "1e", 0.5, 0.5, 0], ["Ca", "1g", 0.5, 0, 0.5], ["Sc", "1f", 0, 0.5, 0.5], ["Se", "2m", 0.2345, 0, 0.7326], ["Se", "2n", 0.2332, 0.5, 0.2587]], "relaxed_in": "r²SCAN", "starting_structure": "a calculated one from the Alexandria database"}, "values": {"band_gap_eV": 1.31, "gap_type": "indirect", "valence_top_at": "zone-boundary point k = (0, 0, 0.5)", "conduction_bottom_at": "Γ", "least_direct_gap_eV": 1.78, "least_direct_gap_at": "near k = (0.07, 0, −0.33)", "band_gap_with_spin_orbit_eV": 1.29}, "ground_state": {"method": "r²SCAN", "program": "dft", "energy_above_hull_meV_per_atom": 75, "band_gap_eV": 0.7, "magnetic_order": "none"}, "notes_on_the_results": {"notes": ["The gap with spin–orbit coupling is HSE06's, less the 0.02 eV that the coupling takes from the gap in r²SCAN on this structure."]}, "run_times": {"this_property": ["HSE06 single point with band energies (8 atoms, 80 k-points, bands at 7 k-points): 24 s on 16 vCPUs (AMD EPYC).", "r²SCAN+SOC single point with band energies (8 atoms, 80 k-points, with a search for the band edges over many further k-points): 18 s on 16 vCPUs (AMD EPYC).", "Together these used 11 vCPU-minutes.", "Of these, the runs added for a study of the band edges with spin–orbit coupling (methods run: r²SCAN+SOC) used 4.8 vCPU-minutes.", "A calculation may also rest on runs that weren't added for it."]}}